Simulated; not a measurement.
{"material": "amorphous Si₃₈Zn₃₇B₂₅ oxide", "family": "silicate glasses and oxynitrides", "design": {"base": "B", "second": "Si", "second_percent": 38, "third": "Zn", "third_percent": 37, "fourth": null, "fourth_percent": 0, "nitrogen": 0}, "nominal_atomic_percent": {"B": 9.98, "O": 60.08, "Si": 15.17, "Zn": 14.77}, "method": "The learned potential PET-MAD-S 1.6 cooled 6 melts of about 100 atoms (starting temperature 3700 to 4300 K) at 100 to 120 K/ps, with its pressure corrected to DFT's, to 45% of their starting temperature, and then to 300 K in a few ps. r²SCAN+rVV10 then relaxed each glass's atoms and volume at 0 K. Springs kept the hot anions from pairing. So fast a quench leaves more disorder than a real glass has, and the composition may really crystallise or unmix. VASP then calculated the cells in r²SCAN+rVV10 at one k-point, without spin. A cell counts as relaxed if no force is over 0.15 eV/Å. A learned potential proposes how the ions follow a strain or a field, and directions in which it slides are pinned. That can leave one cell's modulus a fifth too high. The moduli are Voigt's averages, an upper bound. Neighbours are counted within 1.32 times the cation's usual distance to its three nearest anions, and their means are over the cations. The mean bond length averages each kind of bond's median. The formation energy is from the elements' crystals and molecules, whose runs had their own cutoff and k-meshes, with no correction. The electrons' responses are plain r²SCAN's. The spectrum is of independent electrons on a finer mesh, with the empty bands raised by HSE06's shift. Tauc's line is fitted where α is 30,000 to 200,000 per cm, and no gap is given where it ends well below the cells' lowest transitions. The index is at 633 nm, from ε∞ in a finite field, with that spectrum's dispersion.", "check_against_measurements": {"summary": "Against measurements on dense films and bulk glasses of oxides and oxynitrides, this method's mean error, and its root-mean-square error in a change, were: density 1% low and 5% (45 cases); Young's modulus 18% low and 21% (29 cases); index 1% high and 3% (34 cases); dielectric constant κ 3% low and 37% (76 cases); Tauc gap 13% low and 23% (31 cases, and 1 with no value). Over amorphous materials of all sorts, they were 1% high and 2% for 50 bond lengths, and 1% high and 13% for 53 coordination numbers. No formation energy or thermal conductivity was compared.", "properties": {"density": {"bar": "met", "least_change_taken_as_resolved": "12%"}, "Young's modulus": {"bar": "missed, with an error in a change of 21% (23% among films), against a bar of 11% and 64% for predicting no change", "least_change_taken_as_resolved": "26%"}, "refractive index": {"bar": "missed, with an error in a change of 4.1% among films, against a bar of 3.5% and 19% for predicting no change", "least_change_taken_as_resolved": "7%"}, "dielectric constant κ": {"bar": "missed, with an error in a change of 37% (45% among films), against a bar of 15% and 90% for predicting no change", "least_change_taken_as_resolved": "57%"}, "Tauc gap": {"bar": "missed, with an error in a change of 23%, against a bar of 9% and 39% for predicting no change", "least_change_taken_as_resolved": "26%"}, "mean bond length": {"bar": "missed, with an error in a change of 2.7% among films, against a bar of 2% and 22% for predicting no change", "least_change_taken_as_resolved": "4%"}, "mean coordination number": {"bar": "missed, with an error in a change of 13% (15% among films), against a bar of 10% and 69% for predicting no change", "least_change_taken_as_resolved": "17%"}}}, "density_g_per_cm3": {"mean": 3.242, "standard_error": 0.047, "cells": 6}, "youngs_modulus_gpa": {"mean": 61.651, "standard_error": 4.258, "cells": 6}, "refractive_index": {"mean": 1.621, "standard_error": 0.011, "cells": 4}, "static_dielectric_constant": {"mean": 6.35, "standard_error": 0.29, "cells": 4}, "tauc_gap_ev": {"mean": 4.634, "standard_error": 0.129, "cells": 4}, "mean_coordination": {"mean": 3.879, "standard_error": 0.037, "cells": 6}, "mean_bond_length_angstrom": {"mean": 1.724, "standard_error": 0.004, "cells": 6}, "formation_energy_ev_per_atom": {"mean": -2.43, "standard_error": 0.002, "cells": 6}, "reuss_lower_bound_on_youngs_modulus_gpa": 47.867, "neighbours": {"B": {"O": {"number": 3.067, "median_distance_angstrom": 1.376}}, "O": {"B": {"number": 0.51, "median_distance_angstrom": 1.376}, "Si": {"number": 1.011, "median_distance_angstrom": 1.625}, "Zn": {"number": 1.058, "median_distance_angstrom": 1.987}}, "Si": {"O": {"number": 4.011, "median_distance_angstrom": 1.625}}, "Zn": {"O": {"number": 4.292, "median_distance_angstrom": 1.987}}}, "spectrum": {"note": "Near and below the gap it includes the defect states that so fast a quench leaves.", "photon_energy_ev": [3.6, 4.1, 4.6, 5.1, 5.6, 6.1, 6.6, 7.1, 7.6], "epsilon_2": [0.0, 0.0, 0.0, 0.026, 0.103, 0.24, 0.34, 0.479, 0.629]}, "notes_on_the_results": {"remarks": ["HSE06's highest filled and lowest empty levels at Γ, which may be a defect's, lie 4.84, 4.72, 4.96, 4.95 eV apart in the cells. It puts the six levels on each side of the gap 1.36 eV further apart, on average, than r²SCAN does.", "Tauc's line is fitted to the cells' mean r²SCAN spectrum of independent electrons, raised by that much, where α is 30,000 to 200,000 cm⁻¹. α first reaches 10,000 cm⁻¹ at 5.40 eV and 100,000 cm⁻¹ at 7.25 eV.", "The cells' own indices are 1.605, 1.627, 1.601, 1.650, and those cells' mean density is 3.241 g/cm³."]}, "run_times": ["melt and quench on the learned potential PET-MAD-S 1.6 (with VASP's single points, to correct its pressure), 6 runs (98 to 103 atoms): 8,850 to 9,906 s each on 4 vCPUs (AMD EPYC).", "r²SCAN+rVV10 relaxation in VASP, 6 runs (98 to 103 atoms): 556 to 5,336 s each on 16 vCPUs (AMD EPYC, Intel Xeon).", "r²SCAN response to a field in VASP, 4 runs (98 to 100 atoms): 1,066 to 3,053 s each on 16 vCPUs (AMD EPYC, Intel Xeon).", "r²SCAN response to a field in VASP (again, by damped steps, as the Born charges had missed their sum rule) (100 atoms): 2,577 s on 16 vCPUs (AMD EPYC).", "r²SCAN+rVV10 force constants in VASP, 4 runs (98 to 100 atoms): 1,137 to 1,761 s each on 16 vCPUs (AMD EPYC, Intel Xeon).", "r²SCAN+rVV10 elastic constants in VASP, 6 runs (98 to 103 atoms): 1,944 to 3,958 s each on 16 vCPUs (AMD EPYC, Intel Xeon).", "HSE06 levels in VASP, 4 runs (98 to 100 atoms): 193 to 255 s each on 16 vCPUs (AMD EPYC, Intel Xeon).", "r²SCAN optical spectrum in VASP, 4 runs (98 to 100 atoms): 350 to 934 s each on 16 vCPUs (AMD EPYC, Intel Xeon)."]}